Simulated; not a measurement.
{"formula": "KC3O3", "space_group": "Fddd", "property": "orbital make-up of the electronic states", "method": {"name": "r²SCAN, with Löwdin's projections of the states", "program": "our DFT code", "known_error": "In our tests on 61 crystals, our DFT code and VASP agreed within 0.05 eV on a centre and 1 point on a share nine times in ten, but another choice of orbitals often changes a share by 10 to 60% of itself, and typically moves a centre by 0.1 eV, or by 0.3 for an early metal's d and 0.7 for a metal's p."}, "notes": ["Our DFT code projects the states on free atoms' orbitals, made orthogonal by Löwdin's method, and our own script averages over energy, so counts and shares are approximate.", "A shell's centre is the mean energy of the middle 80% of its filled states, over all its element's atoms, and its marks are the means around their 10% and 90% points. Its count includes its share of the bonds, so a formally empty shell has one too.", "What a shell has below the lowest energy that is counted, as in the 2s bands of N, O and F, is left out, so its count can be short.", "Energies are from the valence-band top, and states are counted down to −12 eV, or −17 for K 3p. A shell may have gaps between its marks, so its centre is a mean and needn't be a level. Weight in a distant band can pull a mark far out, and the centre too.", "The shares of the highest filled and the lowest empty state are means over any states that are degenerate with them. Those within 0.3 eV can differ, since a flatter band nearby can outweigh that state.", "The rest of the states lies in shells that aren't named, such as most elements' outer s, or in no orbital, as between the atoms. Most metals' empty p shells aren't projected on, so their neighbours' counts and shares take in part of that weight.", "The remaining notes are on the crystal's structure and ground state.", "The gap in r²SCAN is typically 20 to 30% too narrow, by our tests."], "structure": {"origin_choice": 2, "cell": {"a": 8.412, "b": 12.119, "c": 15.658}, "sites": [["K", "16f", 0.125, 0.2728, 0.125], ["C", "16g", 0.125, 0.125, 0.5305], ["C", "32h", 0.0267, 0.3699, 0.922], ["O", "16g", 0.125, 0.125, 0.4513], ["O", "32h", 0.0953, 0.3613, 0.2891]], "relaxed_in": "r²SCAN", "starting_structure": "a measured one from the Crystallography Open Database"}, "values": {"filled_shells": {"K 3p": {"electrons_per_atom": 6.0, "centre_eV": -11.97, "lower_mark_eV": -12.1, "upper_mark_eV": -11.9}, "C 2p": {"electrons_per_atom": 2.0, "centre_eV": -6.24, "lower_mark_eV": -9.6, "upper_mark_eV": -1.4}, "O 2p": {"electrons_per_atom": 4.6, "centre_eV": -3.93, "lower_mark_eV": -7.0, "upper_mark_eV": -0.9}}, "shares_within_0.3_eV_of_the_valence_band_top_percent": {"O 2p": 67, "C 2p": 29, "the rest": 4}, "shares_within_0.3_eV_of_the_conduction_band_bottom_percent": {"C 2p": 49, "O 2p": 48, "the rest": 3}, "shares_of_the_highest_filled_state_percent": {"O 2p": 66, "C 2p": 30, "the rest": 4}, "shares_of_the_lowest_empty_state_percent": {"C 2p": 50, "O 2p": 48, "the rest": 2}}, "ground_state": {"method": "r²SCAN", "program": "our DFT code", "energy_above_hull_meV_per_atom": 264, "magnetic_order": "none"}, "notes_on_the_results": {"notes": ["The highest energy at which K 3p holds most of the states is −11.80 eV, and the next band begins 2.05 eV above that."]}, "run_times": {"this_property": ["Our DFT code, r²SCAN single point with density of states (28 atoms, 4×4×4 k-mesh, 9×9×9 k-mesh for the density of states): 40 s on 16 vCPUs (AMD EPYC)."]}}